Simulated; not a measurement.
{"formula": "Ru2PdGa3", "space_group": "P4/mmm", "property": "electric field gradients and quadrupole couplings", "method": {"name": "r²SCAN", "program": "our DFT code", "known_error": "In our tests on 74 crystals, 83 quadrupole couplings of various elements lay typically 10% from the measured ones, and within 25% four times in five, though small ones can be far off."}, "notes": ["The gradients are for atoms at rest. Vzz is the tensor's principal value of largest size. A coupling is the size of eQVzz/h, for the isotope's tabulated quadrupole moment Q (Stone, IAEA, INDC(NDS)-0833, 2021). A site's number counts its element's sites in the structure's order.", "The gradient at Pd is what is left of large parts that cancel. In our repeats of gradients over 0.3 × 10²¹ V/m² that passed our other checks, our DFT code's and VASP's sizes differed by over a quarter at 3 of 36 sites of Pd and 12 of 55 of Pt."], "caution": "Some of these results are doubtful; see the notes after them.", "values": {"sites": {"Ru": {"Vzz_1e21_V_per_m2": 1.75, "asymmetry": 0.0, "isotope": "101Ru", "quadrupole_coupling_size_MHz": 19.5, "highest_NQR_line_MHz": 5.85}, "Pd": {"Vzz_1e21_V_per_m2": -5.63, "asymmetry": 0.0, "isotope": "105Pd", "quadrupole_coupling_size_MHz": 89.8, "highest_NQR_line_MHz": 26.9}, "Ga1": {"Vzz_1e21_V_per_m2": 0.25, "asymmetry": 0.0, "Vzz_axis": "along c (towards a neighbouring Ga)", "isotope": "69Ga", "quadrupole_coupling_size_MHz": 1.04, "highest_NQR_line_MHz": 0.518}, "Ga2": {"Vzz_1e21_V_per_m2": 2.68, "asymmetry": 0.0, "Vzz_axis": "along c", "isotope": "69Ga", "quadrupole_coupling_size_MHz": 11.1, "highest_NQR_line_MHz": 5.54}}}, "structure": {"cell": {"a": 3.04, "c": 8.953}, "sites": [["Ru", "2g", 0, 0, 0.3322], ["Pd", "1a", 0, 0, 0], ["Ga", "1d", 0.5, 0.5, 0.5], ["Ga", "2h", 0.5, 0.5, 0.1799]], "relaxed_in": "r²SCAN", "starting_structure": "a calculated one from the Open Quantum Materials Database"}, "ground_state": {"method": "r²SCAN", "program": "our DFT code", "energy_above_hull_meV_per_atom": 35, "magnetic_order": "none"}, "notes_on_the_results": {"notes": ["By Löwdin's projections, Ga1's p orbital along the axis of Vzz holds 0.71 electrons, and the two across it 0.72 each on average; Ga2's p orbital along the axis of Vzz holds 0.70 electrons, and the two across it 0.73 each on average. These counts move charge from anions to cations, so they compare only between sites with like neighbours, and to about 0.03 electron. In our tests an imbalance of under 0.2 electron followed the gradient poorly.", "At Ru and Pd, a coarser mesh of k-points may change the gradient by up to a quarter, or by 0.04 × 10²¹ V/m² where it is small.", "The remaining notes are on the crystal's structure and ground state.", "The crystal lies 35 meV per atom above another structure of this formula, one built by analogy with a form of LiRu₂Ga₃, in space group Cmmm."]}, "run_times": {"this_property": ["Our DFT code, r²SCAN single point with electric field gradients (6 atoms, 4,704 k-points): 18 s on 16 vCPUs (Intel Xeon).", "Our DFT code, r²SCAN single point with electric field gradients (6 atoms, 2,250 k-points): 40 s on 4 vCPUs (Intel Xeon).", "Our DFT code, r²SCAN single point (6 atoms, 1,024 k-points): 18 s on 4 vCPUs (Intel Xeon).", "Together these used 8.7 vCPU-minutes."]}}